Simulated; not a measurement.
{"formula": "Rb2MgH4", "space_group": "Pnma", "property": "phonon spectrum", "method": {"name": "harmonic phonons by finite displacements in r²SCAN", "program": "The DFT code for the forces and phonopy 4.13 for the interpolation, with our own scripts for the force constants and sums", "known_error": "In our tests of r²SCAN on insulators without moments, the highest optical frequency at Γ, without any longitudinal shift, was typically 1.3% from the measured one (91 crystals) and the entropy at 298 K 1.2% (62), with nine in ten within about 6 and 4%, but one soft polar mode was 30% too low."}, "notes": ["The force constants are from frozen waves at 8 distinct wavevectors, on a superlattice that is at least 12 Å across.", "The LO–TO splitting is from Born charges and ε∞ found by perturbation theory with r²SCAN.", "The optical frequencies at Γ are without the shift of the longitudinal modes.", "The sums over the modes are given whether or not the crystal survives to each temperature, and leave out anharmonicity and thermal expansion.", "An instability between the calculated wavevectors could be missed, as could a weak one to a uniform strain.", "The Debye temperature is that of a Debye spectrum with the same mean frequency, and can lie far from the usual one, which rests on the sound waves.", "The dispersion's lines are in the reciprocal axes of the conventional cell, and run from Γ up to the wave that doubles the primitive cell. A point with * is interpolated, which is least sure for the lowest branches, and can make a real mode imaginary. At ζ = 0 the longitudinal modes have their shift for that direction.", "Wavevectors q are in the reciprocal axes of the conventional cell.", "The remaining notes are on the crystal's structure and ground state.", "The gap in r²SCAN is typically 20 to 30% too narrow, by our tests."], "caution": "Some of these results are doubtful; see the notes after them.", "values": {"has_imaginary_modes": null, "highest_frequency_cm-1": 1385, "optical_frequencies_at_gamma_cm-1": [23, 38, 41, 42, 45, 46, 47, 47, 54, 57, 58, 58, 59, 62, 63, 68, 73, 75, 80, 86, 86, 94, 108, 134, 138, 142, 145, 146, 158, 162, 162, 168, 168, 169, 191, 207, 234, 268, 287, 288, 300, 314, 330, 331, 350, 536, 544, 557, 568, 574, 591, 591, 599, 603, 605, 617, 619, 625, 628, 632, 667, 689, 692, 708, 743, 1217, 1232, 1235, 1255, 1256, 1256, 1256, 1268, 1285, 1295, 1295, 1300, 1370, 1376, 1377, 1378], "highest_longitudinal_frequency_at_gamma_cm-1": 1380, "frequencies_at_zone_boundary_cm-1": {"q = (0, 0, 1/2)": [16, 16, 27, 27, 40, 40, 42, 42, 48, 48, 56, 56, 57, 57, 58, 58, 63, 63, 70, 70, 73, 73, 91, 91, 101, 101, 135, 135, 152, 152, 162, 162, 169, 169, 174, 174, 187, 187, 237, 237, 245, 245, 306, 306, 322, 322, 338, 338, 545, 545, 578, 578, 582, 582, 596, 596, 611, 611, 626, 626, 646, 646, 656, 656, 707, 707, 734, 734, 1224, 1224, 1256, 1256, 1256, 1256, 1273, 1273, 1288, 1288, 1306, 1306, 1373, 1373, 1378, 1378], "q = (1/2, 0, 0)": [19, 19, 34, 34, 46, 46, 48, 48, 50, 50, 59, 59, 62, 62, 63, 63, 67, 67, 72, 72, 77, 77, 85, 85, 96, 96, 134, 134, 146, 146, 154, 154, 164, 164, 164, 164, 176, 176, 252, 252, 268, 268, 282, 282, 337, 337, 345, 345, 541, 541, 569, 569, 574, 574, 584, 584, 615, 615, 620, 620, 622, 622, 652, 652, 734, 734, 759, 759, 1222, 1222, 1253, 1253, 1255, 1255, 1256, 1256, 1295, 1295, 1320, 1320, 1373, 1373, 1385, 1385], "q = (0, 1/2, 0)": [34, 34, 40, 40, 41, 41, 48, 48, 53, 53, 55, 55, 57, 57, 60, 60, 63, 63, 69, 69, 75, 75, 82, 82, 138, 138, 149, 149, 150, 150, 151, 151, 163, 163, 165, 165, 210, 210, 236, 236, 295, 295, 317, 317, 342, 342, 354, 354, 546, 546, 553, 553, 581, 581, 598, 598, 620, 620, 634, 634, 670, 670, 687, 687, 698, 698, 700, 700, 1223, 1223, 1227, 1227, 1280, 1280, 1283, 1283, 1285, 1285, 1322, 1322, 1369, 1369, 1370, 1370], "q = (1/2, 0, 1/2)": [36, 36, 38, 38, 39, 39, 42, 42, 56, 56, 58, 58, 59, 59, 63, 63, 69, 69, 72, 72, 79, 79, 81, 81, 105, 105, 132, 132, 151, 151, 153, 153, 167, 167, 172, 172, 189, 189, 239, 239, 258, 258, 282, 282, 338, 338, 351, 351, 541, 541, 575, 575, 575, 575, 587, 587, 606, 606, 619, 619, 622, 622, 654, 654, 743, 743, 747, 747, 1226, 1226, 1252, 1252, 1256, 1256, 1256, 1256, 1299, 1299, 1313, 1313, 1373, 1373, 1385, 1385], "q = (0, 1/2, 1/2)": [37, 37, 39, 39, 45, 45, 48, 48, 51, 51, 54, 54, 56, 56, 57, 57, 64, 64, 66, 66, 76, 76, 84, 84, 132, 132, 148, 148, 151, 151, 154, 154, 160, 160, 166, 166, 199, 199, 250, 250, 288, 288, 321, 321, 337, 337, 359, 359, 540, 540, 567, 567, 572, 572, 600, 600, 620, 620, 632, 632, 669, 669, 682, 682, 700, 700, 705, 705, 1222, 1222, 1227, 1227, 1280, 1280, 1283, 1283, 1284, 1284, 1322, 1322, 1370, 1370, 1370, 1370], "q = (1/2, 1/2, 0)": [40, 40, 40, 40, 52, 52, 52, 52, 55, 55, 55, 55, 63, 63, 63, 63, 73, 73, 73, 73, 78, 78, 78, 78, 142, 142, 142, 142, 147, 147, 147, 147, 161, 161, 161, 161, 252, 252, 252, 252, 296, 296, 296, 296, 335, 335, 335, 335, 553, 553, 553, 553, 595, 595, 595, 595, 615, 615, 615, 615, 654, 654, 654, 654, 731, 731, 731, 731, 1225, 1225, 1225, 1225, 1280, 1280, 1280, 1280, 1302, 1302, 1302, 1302, 1374, 1374, 1374, 1374], "q = (1/2, 1/2, 1/2)": [41, 41, 41, 41, 49, 49, 49, 49, 56, 56, 56, 56, 64, 64, 64, 64, 73, 73, 73, 73, 77, 77, 77, 77, 139, 139, 139, 139, 149, 149, 149, 149, 161, 161, 161, 161, 245, 245, 245, 245, 300, 300, 300, 300, 336, 336, 336, 336, 556, 556, 556, 556, 593, 593, 593, 593, 617, 617, 617, 617, 647, 647, 647, 647, 734, 734, 734, 734, 1225, 1225, 1225, 1225, 1280, 1280, 1280, 1280, 1302, 1302, 1302, 1302, 1374, 1374, 1374, 1374]}, "dispersion_cm-1": {"(ζ, 0, 0)": {"ζ = 0": [0, 0, 0, 23, 38, 41, 42, 46, 46, 47, 47, 54, 57, 58, 58, 59, 62, 63, 68, 73, 75, 80, 86, 86, 94, 108, 134, 138, 142, 145, 146, 158, 162, 165, 169, 169, 189, 191, 207, 234, 268, 287, 288, 300, 314, 331, 332, 350, 536, 544, 557, 568, 573, 591, 599, 603, 605, 605, 617, 625, 628, 632, 667, 689, 692, 697, 743, 779, 1217, 1232, 1235, 1255, 1256, 1256, 1257, 1283, 1285, 1295, 1295, 1345, 1370, 1376, 1378, 1380], "ζ = 1/4*": [17, 17, 20, 37, 38, 45, 47, 47, 47, 50, 50, 52, 59, 62, 62, 62, 63, 65, 65, 74, 78, 79, 86, 88, 89, 104, 134, 136, 143, 146, 152, 154, 161, 164, 167, 170, 179, 184, 223, 248, 266, 282, 287, 288, 322, 332, 345, 347, 536, 550, 551, 572, 573, 582, 594, 595, 607, 610, 618, 624, 627, 630, 654, 662, 718, 722, 746, 774, 1218, 1227, 1242, 1255, 1256, 1256, 1257, 1267, 1293, 1294, 1303, 1336, 1371, 1374, 1382, 1383], "ζ = 1/2": [19, 19, 34, 34, 46, 46, 48, 48, 50, 50, 59, 59, 62, 62, 63, 63, 67, 67, 72, 72, 77, 77, 85, 85, 96, 96, 134, 134, 146, 146, 154, 154, 164, 164, 164, 164, 176, 176, 252, 252, 268, 268, 282, 282, 337, 337, 345, 345, 541, 541, 569, 569, 574, 574, 584, 584, 615, 615, 620, 620, 622, 622, 652, 652, 734, 734, 759, 759, 1222, 1222, 1253, 1253, 1255, 1255, 1256, 1256, 1295, 1295, 1320, 1320, 1373, 1373, 1385, 1385]}, "(0, ζ, 0)": {"ζ = 0": [0, 0, 0, 23, 38, 41, 42, 45, 46, 47, 47, 54, 57, 58, 58, 59, 62, 64, 68, 73, 75, 80, 86, 94, 108, 134, 138, 142, 145, 146, 152, 158, 162, 162, 168, 169, 169, 195, 207, 234, 276, 287, 288, 300, 314, 330, 331, 350, 544, 557, 568, 573, 577, 591, 599, 603, 605, 617, 619, 625, 628, 632, 667, 689, 692, 708, 723, 743, 1217, 1232, 1235, 1255, 1256, 1257, 1268, 1285, 1295, 1295, 1300, 1316, 1370, 1376, 1377, 1378], "ζ = 1/4*": [17, 25, 36, 39, 42, 43, 43, 44, 48, 54, 55, 55, 56, 59, 59, 60, 60, 61, 72, 73, 74, 75, 83, 91, 126, 136, 139, 145, 147, 152, 157, 158, 160, 166, 166, 167, 191, 199, 226, 234, 281, 287, 295, 315, 331, 334, 340, 360, 544, 554, 557, 570, 575, 589, 589, 602, 610, 612, 629, 632, 647, 660, 674, 686, 688, 701, 718, 727, 1218, 1228, 1230, 1236, 1267, 1268, 1277, 1283, 1292, 1293, 1311, 1320, 1369, 1372, 1373, 1375], "ζ = 1/2": [34, 34, 40, 40, 41, 41, 48, 48, 53, 53, 55, 55, 57, 57, 60, 60, 63, 63, 69, 69, 75, 75, 82, 82, 138, 138, 149, 149, 150, 150, 151, 151, 163, 163, 165, 165, 210, 210, 236, 236, 295, 295, 317, 317, 342, 342, 354, 354, 546, 546, 553, 553, 581, 581, 598, 598, 620, 620, 634, 634, 670, 670, 687, 687, 698, 698, 700, 700, 1223, 1223, 1227, 1227, 1280, 1280, 1283, 1283, 1285, 1285, 1322, 1322, 1369, 1369, 1370, 1370]}, "(0, 0, ζ)": {"ζ = 0": [0, 0, 0, 23, 38, 42, 42, 45, 46, 47, 47, 54, 57, 58, 58, 59, 63, 68, 69, 73, 75, 80, 86, 86, 94, 108, 134, 138, 145, 146, 158, 160, 162, 168, 169, 169, 180, 191, 207, 234, 268, 287, 288, 302, 314, 330, 331, 350, 536, 557, 568, 573, 591, 591, 599, 603, 604, 617, 619, 625, 628, 632, 667, 689, 689, 708, 726, 743, 1217, 1232, 1255, 1256, 1256, 1257, 1268, 1277, 1285, 1295, 1300, 1309, 1370, 1376, 1377, 1380], "ζ = 1/4*": [8, 15, 21, 23, 36, 42, 43, 43, 43, 49, 52, 55, 57, 58, 58, 60, 62, 68, 70, 70, 72, 77, 88, 91, 94, 107, 134, 137, 147, 156, 159, 161, 163, 169, 169, 169, 179, 206, 207, 230, 257, 275, 292, 309, 322, 323, 331, 347, 538, 553, 570, 576, 588, 589, 595, 601, 604, 616, 626, 628, 632, 638, 662, 672, 701, 708, 728, 740, 1219, 1229, 1255, 1256, 1256, 1256, 1270, 1276, 1286, 1292, 1303, 1308, 1371, 1375, 1378, 1379], "ζ = 1/2": [16, 16, 27, 27, 40, 40, 42, 42, 48, 48, 56, 56, 57, 57, 58, 58, 63, 63, 70, 70, 73, 73, 91, 91, 101, 101, 135, 135, 152, 152, 162, 162, 169, 169, 174, 174, 187, 187, 237, 237, 245, 245, 306, 306, 322, 322, 338, 338, 545, 545, 578, 578, 582, 582, 596, 596, 611, 611, 626, 626, 646, 646, 656, 656, 707, 707, 734, 734, 1224, 1224, 1256, 1256, 1256, 1256, 1273, 1273, 1288, 1288, 1306, 1306, 1373, 1373, 1378, 1378]}}, "density_of_states": {"bin_width_cm-1": 100, "percent_of_modes": [29, 15, 7, 6, 0, 9, 10, 5, 0, 0, 0, 0, 12, 7]}, "mean_frequency_cm-1": 474, "mean_frequency_by_element_cm-1": {"Rb": 62, "Mg": 214, "H": 745}, "debye_temperature_of_the_mean_frequency_K": 910, "widest_gap_cm-1": 438, "branch_groups": [{"branches": 48, "range_cm-1": [0, 362], "kinetic_energy_percent": {"Rb": 50, "H": 27, "Mg": 23}}, {"branches": 20, "range_cm-1": [536, 779], "kinetic_energy_percent": {"H": 96}}, {"branches": 12, "range_cm-1": [1217, 1345], "kinetic_energy_percent": {"H": 97}}, {"branches": 4, "range_cm-1": [1369, 1385], "kinetic_energy_percent": {"H": 100}}], "zero_point_energy_meV_per_atom": 88.2, "vibrational_free_energy_meV_per_atom": {"50 K": 87, "100 K": 83, "200 K": 67, "298 K": 44, "600 K": -58, "1000 K": -245}, "vibrational_entropy_J_per_K_mol_atoms": {"50 K": 5.0, "100 K": 10.9, "200 K": 19.4, "298 K": 25.6, "600 K": 38.9, "1000 K": 50.4}, "isochoric_heat_capacity_J_per_K_mol_atoms": {"50 K": 6.7, "100 K": 10.3, "200 K": 14.2, "298 K": 16.8, "600 K": 21.2, "1000 K": 23.3}, "isochoric_specific_heat_at_298_K_J_per_g_K": 0.591, "mean_on_site_force_constant_N_per_m": {"Rb": 25, "Mg": 139, "H": 43}, "rms_displacement_along_one_axis_at_298_K_Å": null, "rms_displacement_along_one_axis_at_0_K_Å": null, "rms_displacement_by_axis_at_298_K_Å": null}, "structure": {"cell": {"a": 8.136, "b": 6.319, "c": 11.138}, "sites": [["Rb", "4c", 0.009, 0.25, 0.1979], ["Rb", "4c", 0.3462, 0.25, 0.9151], ["Mg", "4c", 0.2762, 0.25, 0.5794], ["H", "4c", 0.188, 0.25, 0.4259], ["H", "4c", 0.5013, 0.25, 0.5801], ["H", "8d", 0.1935, 0.0126, 0.6534]], "relaxed_in": "r²SCAN", "starting_structure": "a calculated one from the Materials Project"}, "ground_state": {"method": "r²SCAN", "program": "dft", "energy_above_hull_meV_per_atom": 27, "magnetic_order": "none"}, "notes_on_the_results": {"notes": ["The mode of 16 cm⁻¹ at q = (0, 0, 1/2) is within the calculation's noise of zero, and so might be imaginary.", "The zone's boundary is listed only where a wave doubles the cell. The softest mode there has 81% of its kinetic energy on Rb and 14% on Mg, and moves the atoms mostly along b. H moves furthest.", "A mode at Γ or on the zone's boundary is too soft, beside the calculation's noise, to be sure of its frequency or that it's real, so the displacements are unsettled and may be far off, and the sums at 50 to 200 K are less sure than the rest.", "The remaining notes are on the crystal's structure and ground state.", "The crystal lies 27 meV per atom above another structure of this formula, one built by analogy in space group I4/mmm."]}, "run_times": {"this_property": ["r²SCAN single point (28 atoms, 32 k-points): 26 s on 4 vCPUs (AMD EPYC).", "r²SCAN single point, 109 runs: from 9 s (28 atoms, 32 k-points) to 29 s (56 atoms, 16 k-points) on 16 vCPUs (AMD EPYC), summing to 33 min.", "r²SCAN DFPT permittivity and Born charges with their ground state (28 atoms, 16 k-points, further k-points of its own for the field's response): 15 s on 16 vCPUs (AMD EPYC).", "phonopy, phonon spectrum and thermal properties from given force constants (28 atoms): 4 s on 4 vCPUs (AMD EPYC).", "phonopy, phonon density of states from given force constants (28 atoms): 3 s on 4 vCPUs (AMD EPYC).", "phonopy, phonon dispersion from given force constants (28 atoms): 2 s on 4 vCPUs (AMD EPYC).", "Together these used 9.0 vCPU-hours."]}}